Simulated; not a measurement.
{"subject": "A step of wet etching: the In–N bond of In(OH)₂(H₂O)–NHIn(OH)₂(H₂O), attacked in water by water, with 3 further water molecules", "context": "The cluster is a free molecule that stands for one site of InN, with no lattice to hold it. A metal starts with at most four neighbours here, fewer than it has in many solids, and so may react far more easily than its film. Its levels include its uptake of water, which is taken to be fast, so they aren't like for like with a nonmetal's. It can take up only the case's own few waters, which it shares with any second metal, so it may still have too few. The etchant is met in rinses and every aqueous bath. Clusters and etchants are crossed systematically, so this needn't be a workable etch, and one step's rate isn't a film's etch rate.", "cluster_smiles": "[OH][In]([OH])(<-[OH2])[NH:2][In:1]([OH])([OH])<-[OH2]", "etchant_smiles": "[OH2:3]", "numbered_atoms": "1 is the centre, 2 leaves it, and 3 or an atom like it attacks. Protons on N, O, S and halogens are free to move, so the names are of the starting forms.", "total_charge": 0, "method": {"search": "A learned potential (OrbMol-v2), with a correction for the solvent that we fitted to DFT, searched at random for the complexes, intermediates and saddles, with protons passing directly or by way of the other molecules. It kept only paths on which the named etchant breaks the named bond, though a water may bind the centre too, and which leave the cluster's other bonds whole. So an attack by another of the molecules, on another bond or on a capping group may be faster. It also left out structures with a further bridge to a metal, which can be much lower. Most of that search ran on a quicker network that we taught to copy the potential, which then refined the lowest. A second search tried more of the waters on each metal, and other ways of sharing them and their protons, at the minima and saddles of the likelier paths, and a third did so again at those that then seemed to decide the barrier. DFT converged those that seemed clearly lower, and ωB97M-V chose among them. B3LYP-D4 binds each of a metal's ligands about 10 kJ/mol more weakly than ωB97M-V. That, and its liking for H₃O⁺, were then allowed for in choosing those forms, the paths and the side wells. All structures are closed shells, so no path by way of radicals, or of the solid's own electrons and holes, was searched.", "structures_and_vibrations": "B3LYP-D4 in PySCF, in a C-PCM continuum of water with SMD's radii (but at least 2 Å for metals), then converged the lowest candidates, followed each saddle downhill to both its ends by relaxations in short steps, and gave the vibrations, by differences of its forces. Its basis is def2-SVP on H to F, and def2-TZVP on heavier atoms without the main groups' f functions, with diffuse functions on N, chalcogens and halogens. Every structure, vibration and energy here is from DFT or beyond. ", "energies": "Final energies are single points by PySCF, in the def2-TZVPD basis with density fitting, in SMD's continuum of water at 25 °C, with SMD18's radii for Br and I and at least 2 Å for each metal. Elements past Kr have def2's scalar-relativistic core potentials, and there is no other relativity, no spin–orbit coupling and no counterpoise correction. The second continuum is C-PCM, with 1.2 times the van der Waals radii (1.32 Å for H, and at least 2.4 Å for metals) and no surface tensions. The values in a vacuum are on the same structures. There most ions with two or more negative charges don't bind their last electrons, which only the basis holds in. CCSD(T) is a composite estimate of its basis limit in a vacuum, with ωB97M-V's solvation energy added: Hartree–Fock in quadruple zeta, MP2's correlation extrapolated from triple and quadruple zeta (both by PySCF), and Psi4's DLPNO-CCSD(T) less its local MP2 in triple zeta, with its normal cut-offs, but for a tight one on pairs and looser ones on triples. The bases are jun-cc-pV(n+d)Z for H, B to F and Al to Cl, cc-pwCVnZ for the d block, and aug-cc-pwCVnZ less its highest diffuse shell for the heavier p block, with core potentials from Cu on. The d block's outer cores and the heavier p block's d shells are correlated, and other cores are frozen. On 14 small reactions of ours, the local approximation was 0.014 eV (0.6% of their mean size) from canonical CCSD(T) on average, and at most 0.04 eV (3%), and bound every complex a little too weakly.", "charges_and_bond_orders": "Charges, Wiberg's bond orders (both in intrinsic atomic orbitals) and frontier levels are ωB97M-V's in SMD. Atoms are numbered by their lines in that point's own structure, and angles are in degrees.", "free_energies": "A free energy adds to each method's energy the zero-point and thermal terms of a rigid rotor and harmonic oscillator, with Grimme's free-rotor entropy for soft modes, at 1 mol/L. Each state is the lowest arrangement that was found for it, with no symmetry number or entropy of conformers, so values are for one bond. Changes of conformer and of hydrogen bonds, the moves of protons away from an intermediate's centre or within the reactants' and products' complexes, and a metal's uptake of water are all taken to be fast.", "barriers_and_rates": "The barrier is the largest rise in free energy along the path, from the separate reactants, their complex, or any intermediate that is reached before that rise's top. B3LYP-D4, with estimated thermal terms, judges which minima off the path are so reached. But where such a minimum seemed deep enough to raise the barrier, and its way in lay within about 30 kJ/mol of that top, ωB97M-V at 25 °C settles it for all methods. Every method's barrier is along the path that is lowest by ωB97M-V, which needn't be its own lowest. Rates are Eyring's, with no tunnelling or recrossing. The continuum is that of pure water at 25 °C at every temperature, which is a rough stand-in for a hot or concentrated bath, and its own entropy is counted in the energy. Bringing molecules together costs a gas's entropy here, so a barrier from the separate reactants probably grows too fast with temperature, by roughly 15 kJ/mol in 100 K, and these rates give no reliable activation energy."}, "known_errors": "These calculations missed their check against measurements, in every method. On 31 measured rates of molecules in water, ωB97M-V's barriers are 13 kJ/mol (17%) off on average, which is over a hundredfold in rate. It orders 49 of 53 clearly different pairs of molecules' rates rightly, but its differences are about as far off as the measured ones are large. Against 19 etch rates of Si, Ge and their compounds, each taken as one site's barrier, it's 27 kJ/mol (30%) off, and orders only 16 of 21 clear pairs rightly, so it doesn't predict selectivities. Its 22 activation energies are 30 kJ/mol (51%) too low on average. No molecule tested an oxidation, fluoride's attack on Si, or any bond of Si or Ge but Si–O, and nothing tested HfO₂, ZrO₂, a low-k film or any III–V compound but AlN. For metals, ωB97M-V's barriers are 15 kJ/mol (29%) too low on average for eight exchanges on dissolved Al and Ga. Against nine etch rates of metals' oxides they are 44 (54%) too low, and order only 8 of 14 clear pairs rightly. In our own tests, three new searches in place of the one, with an earlier and less thorough way of following them up, moved 102 barriers by 4 kJ/mol (6%) on average, 13 of them by over 10, and by at most 26. Converging and vibrating the structures again in a triple-zeta basis on every atom moved 21 smaller cases' barriers by 1.2 kJ/mol (1.4%) on average, and by at most 4. The forces leave out the grid's response. Adding it, on a finer grid, moved 34 structures' free energies by 0.3 kJ/mol on average (0.4% of a typical barrier), and by at most 3.", "separate_reactants": {"about": "The zero of every level is the cluster alone at 1 mol/L, and the etchant together with its waters at 13.8 mol/L, which is pure water's 55.3 shared among such clusters, each in the continuum. The cluster's form has NH₂(In)(In) and OH(In) in place of the named form's NH(In)(In) and OH₂(In), since none was found that is clearly lower by ωB97M-V. Its metal has taken up no more water there, so the other levels include any that it then binds.", "cluster": {"centre": "In6", "centre's_charge": 1.61, "centre's_neighbours": [{"atoms": "In6–N5", "group": "NH₂(In), which leaves", "length_ang": 2.187, "bond_order": 0.46, "charge": -1.01, "hydrogen_bonds_accepted": 0}, {"atoms": "In6–O7", "group": "OH", "length_ang": 2.103, "bond_order": 0.48, "charge": -0.92, "hydrogen_bonds_accepted": 1, "angle_from_the_leaving_atom": 97}, {"atoms": "In6–O8", "group": "OH", "length_ang": 2.077, "bond_order": 0.54, "charge": -0.97, "hydrogen_bonds_accepted": 1, "angle_from_the_leaving_atom": 99}, {"atoms": "In6–O9", "group": "OH", "length_ang": 2.053, "bond_order": 0.62, "charge": -0.98, "hydrogen_bonds_accepted": 0, "angle_from_the_leaving_atom": 119}], "highest_filled_eV": -10.499, "lowest_empty_eV": -0.056}, "etchant_with_its_waters": {"molecules": "4 H₂O", "highest_filled_eV": -11.552}}, "mechanism": "hydrolysis, in which the metal's uptake of water isn't counted as a step of its own", "lowest_path_found": [{"point": "the reactants' complex", "molecules": "In₂H₁₅NO₉ + H₂O", "free_energy_at_25_C_kJ_per_mol": {"ωB97M-V": -35.4, "PBE0-D3(BJ)": -21.4, "r²SCAN-D4": -46.1, "LC-ωPBE-D3(BJ)": -26.6, "ωB97M-V in C-PCM": -53.7}, "energy_without_thermal_terms_by_ωB97M-V_kJ_per_mol": -94.4, "centre": "In6", "centre's_charge": 1.54, "centre's_neighbours": [{"atoms": "In6–N5", "group": "NH₂(In), which leaves", "length_ang": 2.192, "bond_order": 0.45, "charge": -1.0, "hydrogen_bonds_accepted": 0}, {"atoms": "In6–O4", "group": "OH₂", "length_ang": 2.385, "bond_order": 0.22, "charge": -0.72, "hydrogen_bonds_accepted": 0, "angle_from_the_leaving_atom": 85}, {"atoms": "In6–O7", "group": "OH", "length_ang": 2.085, "bond_order": 0.56, "charge": -1.01, "hydrogen_bonds_accepted": 0, "angle_from_the_leaving_atom": 165}, {"atoms": "In6–O8", "group": "OH", "length_ang": 2.137, "bond_order": 0.46, "charge": -0.94, "hydrogen_bonds_accepted": 1, "angle_from_the_leaving_atom": 91}, {"atoms": "In6–O9", "group": "OH₂", "length_ang": 2.365, "bond_order": 0.23, "charge": -0.75, "hydrogen_bonds_accepted": 0, "angle_from_the_leaving_atom": 83}, {"atoms": "In6–O12", "group": "OH₂", "length_ang": 2.285, "bond_order": 0.28, "charge": -0.77, "hydrogen_bonds_accepted": 0, "angle_from_the_leaving_atom": 94}]}, {"point": "saddle 1", "what": "Between the two ends of its descents, In6–N5 breaks and H24 moves from O10 to N5.", "unstable_mode_per_cm": "140i", "that_mode_mostly_changes": ["N5–In6", "N5–H24"], "free_energy_at_25_C_kJ_per_mol": {"ωB97M-V": 20.9, "PBE0-D3(BJ)": 29.7, "r²SCAN-D4": 4.8, "LC-ωPBE-D3(BJ)": 30.4, "ωB97M-V in C-PCM": 1.4}, "energy_without_thermal_terms_by_ωB97M-V_kJ_per_mol": -40.5, "centre": "In6", "centre's_charge": 1.56, "centre's_neighbours": [{"atoms": "In6–N5", "group": "NH₂(In), which leaves", "length_ang": 2.919, "bond_order": 0.12, "charge": -1.02, "hydrogen_bonds_accepted": 1}, {"atoms": "In6–O7", "group": "OH₂", "length_ang": 2.27, "bond_order": 0.29, "charge": -0.76, "hydrogen_bonds_accepted": 0, "angle_from_the_leaving_atom": 105}, {"atoms": "In6–O8", "group": "OH", "length_ang": 2.125, "bond_order": 0.44, "charge": -0.88, "hydrogen_bonds_accepted": 2, "angle_from_the_leaving_atom": 75}, {"atoms": "In6–O9", "group": "OH", "length_ang": 2.081, "bond_order": 0.57, "charge": -1.01, "hydrogen_bonds_accepted": 0, "angle_from_the_leaving_atom": 162}, {"atoms": "In6–O10", "group": "OH₂", "length_ang": 2.3, "bond_order": 0.26, "charge": -0.75, "hydrogen_bonds_accepted": 0, "angle_from_the_leaving_atom": 63}, {"atoms": "In6–O12", "group": "OH", "length_ang": 2.103, "bond_order": 0.49, "charge": -0.92, "hydrogen_bonds_accepted": 1, "angle_from_the_leaving_atom": 76}], "other_changing_bonds": [{"atoms": "N5–H24", "length_ang": 1.878, "bond_order": 0.09}]}, {"point": "the products' complex", "molecules": "InH₁₁NO₅⁺ + InH₄O₄⁻ + H₂O", "free_energy_at_25_C_kJ_per_mol": {"ωB97M-V": -43.1, "PBE0-D3(BJ)": -33.1, "r²SCAN-D4": -53.8, "LC-ωPBE-D3(BJ)": -36.4, "ωB97M-V in C-PCM": -54.4}, "energy_without_thermal_terms_by_ωB97M-V_kJ_per_mol": -108.2, "centre": "In6", "centre's_charge": 1.63, "centre's_neighbours": [{"atoms": "In6–N5", "group": "NH₃(In), which leaves", "length_ang": 6.19, "bond_order": 0, "charge": -0.81, "hydrogen_bonds_accepted": 0}, {"atoms": "In6–O7", "group": "OH", "length_ang": 2.058, "bond_order": 0.61, "charge": -0.99, "hydrogen_bonds_accepted": 0}, {"atoms": "In6–O8", "group": "OH", "length_ang": 2.1, "bond_order": 0.48, "charge": -0.91, "hydrogen_bonds_accepted": 2}, {"atoms": "In6–O9", "group": "OH", "length_ang": 2.079, "bond_order": 0.53, "charge": -0.94, "hydrogen_bonds_accepted": 1}, {"atoms": "In6–O12", "group": "OH", "length_ang": 2.095, "bond_order": 0.49, "charge": -0.91, "hydrogen_bonds_accepted": 2}], "imaginary_modes_counted_as_real_per_cm": ["30i"]}], "barrier": {"at_25_C_kJ_per_mol": {"ωB97M-V": 56.3, "PBE0-D3(BJ)": 51.2, "r²SCAN-D4": 50.9, "LC-ωPBE-D3(BJ)": 56.9, "ωB97M-V in C-PCM": 55.2}, "range_over_the_methods_kJ_per_mol": 6.0, "that_range_as_percent_of_ωB97M-V's_barrier": 11, "by_ωB97M-V_it_runs": "from the reactants' complex to saddle 1", "its_parts_by_ωB97M-V_kJ_per_mol": {"energy_in_a_vacuum": 31.3, "the_continuum": 22.6, "zero_point_energy": -0.7, "thermal_enthalpy": -3.4, "minus_T_times_entropy": 6.5}, "the_same_rise_by_the_structures'_B3LYP-D4_kJ_per_mol": 56.4}, "rates": [{"celsius": 25, "barrier_by_ωB97M-V_kJ_per_mol": 56.3, "log10_of_the_rate_per_second_in_pure_water": {"ωB97M-V": 2.9, "PBE0-D3(BJ)": 3.8, "r²SCAN-D4": 3.9, "LC-ωPBE-D3(BJ)": 2.8, "ωB97M-V in C-PCM": 3.1}}, {"celsius": 80, "barrier_by_ωB97M-V_kJ_per_mol": 57.6, "log10_of_the_rate_per_second_in_pure_water": {"ωB97M-V": 4.4, "PBE0-D3(BJ)": 5.1, "r²SCAN-D4": 5.2, "LC-ωPBE-D3(BJ)": 4.3, "ωB97M-V in C-PCM": 4.5}}, {"celsius": 160, "barrier_by_ωB97M-V_kJ_per_mol": 59.6, "log10_of_the_rate_per_second_in_pure_water": {"ωB97M-V": 5.8, "PBE0-D3(BJ)": 6.3, "r²SCAN-D4": 6.4, "LC-ωPBE-D3(BJ)": 5.7, "ωB97M-V in C-PCM": 5.9}}], "net_reaction": {"about": "That bond's reaction with the neutral reagent, between separate molecules in the continuum with no explicit water, each at 1 mol/L but for water, which is pure. The form of [OH][In]([OH])(<-[OH2])[NH][In]([OH])([OH])<-[OH2] that is used has NH₂(In)(In) and OH(In) in place of the named form's NH(In)(In) and OH₂(In), since none was found that is clearly lower by ωB97M-V. The form of [NH2][In]([OH])([OH])<-[OH2] that is used has NH₃(In) and OH(In) in place of the named form's NH₂(In) and OH₂(In), since none was found that is clearly lower by ωB97M-V. Against eight measured equilibria, ωB97M-V's net reactions are 28 kJ/mol (109%) too favourable for the four in which HF replaces a borate's OH, and 6 (47%) off on average for the rest.", "smiles": "O + [OH][In]([OH])(<-[OH2])[NH][In]([OH])([OH])<-[OH2] >> [NH2][In]([OH])([OH])<-[OH2] + [OH][In]([OH])([OH])<-[OH2]", "free_energy_at_25_C_kJ_per_mol": {"ωB97M-V": -6.6, "PBE0-D3(BJ)": -0.3, "r²SCAN-D4": -3.0, "LC-ωPBE-D3(BJ)": -5.6, "CCSD(T)": -7.6, "ωB97M-V in C-PCM": -0.1}, "energy_without_thermal_terms_by_ωB97M-V_kJ_per_mol": 31.3}, "starts_in_the_search": 11122, "series": ["M(OH)₂(H₂O)–NHM(OH)₂(H₂O), in which what changes is the element M", "In(OH)₂(H₂O)–NHIn(OH)₂(H₂O) with each etchant"], "structures_ang": {"the separate cluster": ["O -2.229 1.832 -2.469", "In -0.984 1.252 -0.965", "O -0.206 2.539 0.424", "O -2.220 -0.074 0.320", "N 0.563 -0.207 -1.372", "In 1.303 -1.024 0.517", "O -0.541 -1.756 1.215", "O 1.794 0.762 1.458", "O 2.682 -2.544 0.463", "H -2.648 2.674 -2.230", "H 0.494 2.023 0.883", "H -1.608 -0.803 0.740", "H -2.925 -0.537 -0.162", "H 0.206 -0.956 -1.974", "H -0.545 -1.877 2.176", "H 1.962 0.624 2.402", "H 3.574 -2.164 0.467", "H 1.327 0.236 -1.892"], "the reactants' complex": ["O -1.905 1.864 0.524", "In 0.031 1.672 1.354", "O 0.502 2.680 3.106", "O 1.442 -3.134 0.121", "N 1.081 -0.103 0.647", "In -0.166 -1.488 -0.507", "O -0.876 -2.899 -1.867", "O -1.411 -1.861 1.190", "O 1.335 -0.951 -2.253", "O -1.084 0.136 2.790", "O 0.961 2.889 -0.152", "O -1.451 0.180 -1.394", "O 0.658 1.641 -2.411", "H -2.566 1.550 1.159", "H 1.092 3.417 2.888", "H 1.123 -4.033 -0.060", "H -2.329 -2.028 0.931", "H 1.893 0.179 0.093", "H -1.499 -3.483 -1.411", "H 1.670 -3.128 1.065", "H 1.456 -0.612 1.452", "H 1.099 -1.409 -3.075", "H -1.265 -0.688 2.210", "H -0.526 -0.167 3.523", "H 0.562 3.771 -0.177", "H 0.797 2.186 -1.559", "H -1.742 0.815 -0.651", "H -0.847 0.736 -1.941", "H 1.207 0.019 -2.437", "H 0.759 2.249 -3.157"], "saddle 1": ["O -0.300 2.669 0.944", "In 0.986 1.152 1.643", "O 2.288 1.934 3.039", "O -0.882 0.500 2.863", "N 1.050 -0.891 1.084", "In -1.203 -0.702 -0.762", "O -1.933 1.440 -0.587", "O 0.442 0.096 -1.846", "O -2.608 -1.185 -2.220", "O -0.116 -2.727 -0.661", "O 2.151 1.423 -0.383", "O -2.100 -0.979 1.119", "O 1.502 -2.184 -2.781", "H 0.202 3.306 0.413", "H 2.103 2.879 3.152", "H -1.419 -0.083 2.213", "H -1.461 1.239 3.106", "H 2.010 -1.085 0.783", "H -1.302 1.984 0.025", "H 0.098 0.664 -2.552", "H 0.909 -1.443 1.936", "H -2.582 -2.137 -2.396", "H 0.461 -2.762 -1.469", "H 0.472 -2.341 0.040", "H -2.810 1.486 -0.174", "H 2.195 2.345 -0.681", "H -1.990 -1.900 1.400", "H 1.520 0.950 -1.025", "H 1.151 -2.377 -3.663", "H 1.167 -1.270 -2.557"], "the products' complex": ["O 1.613 -1.478 0.205", "In 1.443 0.584 1.235", "O 1.730 -0.298 3.122", "O -1.941 1.662 -0.381", "N 0.797 2.633 2.014", "In -1.265 -1.750 -1.839", "O -1.803 -3.347 -3.020", "O -0.967 -2.214 0.188", "O -2.662 -0.225 -2.046", "O 3.372 1.124 0.598", "O -0.780 0.062 1.504", "O 0.601 -0.879 -2.222", "O 0.733 1.339 -0.807", "H 0.867 -0.946 -3.152", "H 2.671 -0.495 3.239", "H -2.524 2.434 -0.395", "H -2.316 0.987 -1.029", "H 0.275 2.551 2.891", "H 0.196 3.131 1.352", "H -1.484 -2.979 0.482", "H 1.604 3.235 2.199", "H -3.560 -0.572 -1.928", "H 4.022 0.751 1.211", "H -1.157 -4.062 -2.910", "H -0.950 -0.834 1.083", "H -1.319 0.689 0.965", "H 0.764 -1.962 0.386", "H 1.538 -1.325 -0.771", "H -0.212 1.616 -0.726", "H 0.711 0.567 -1.449"]}, "run_times": ["search by a learned potential (OrbMol-v2) plus a model of solvation (30 atoms): 793 s on 32 vCPUs (AMD EPYC).", "convergence of saddles, with the descents to their ends, by B3LYP-D4 in C-PCM water, in PySCF, 2 runs (30 atoms): 559 to 704 s each on 16 vCPUs (AMD EPYC).", "relaxation of the lowest candidates by B3LYP-D4 in C-PCM water, in PySCF, 4 runs (30 atoms): 353 to 540 s each on 16 vCPUs (AMD EPYC).", "search by a learned potential (OrbMol-v2) plus a model of solvation, 10 runs (11 to 30 atoms): 42 to 1,050 s each on 16 vCPUs (AMD EPYC, Intel Xeon).", "vibrations by B3LYP-D4 in C-PCM water, in PySCF, 5 runs (30 atoms): 572 to 1,021 s each on 32 vCPUs (AMD EPYC, Intel Xeon).", "def2-TZVPD single points in PySCF, in four functionals in SMD water, and in ωB97M-V also in C-PCM and a vacuum, 6 runs (30 atoms): 693 to 1,158 s each on 8 vCPUs (AMD EPYC, Intel Xeon).", "relaxation of the lowest candidates by B3LYP-D4 in C-PCM water, in PySCF (18 atoms): 247 s on 8 vCPUs (AMD EPYC).", "vibrations by B3LYP-D4 in C-PCM water, in PySCF (18 atoms): 403 s on 16 vCPUs (AMD EPYC).", "relaxation of the lowest candidates by B3LYP-D4 in C-PCM water, in PySCF, 4 runs (3 to 12 atoms): 17 to 154 s each on 4 vCPUs (AMD EPYC, Intel Xeon).", "vibrations by B3LYP-D4 in C-PCM water, in PySCF, 4 runs (3 to 12 atoms): 7 to 235 s each on 4 vCPUs (AMD EPYC, Intel Xeon).", "search by a learned potential (OrbMol-v2) plus a model of solvation, 2 runs (3 to 10 atoms): 10 to 211 s each on 4 vCPUs (AMD EPYC).", "def2-TZVPD single points in PySCF, in four functionals in SMD water, and in ωB97M-V also in C-PCM and a vacuum, 5 runs (3 to 18 atoms): 18 to 525 s each on 4 vCPUs (AMD EPYC, Intel Xeon)."]}